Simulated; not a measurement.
{"formula": "ZrCr2Al5", "space_group": "I4/mmm", "property": "magnetic ground state among collinear orders", "method": {"name": "r²SCAN", "program": "dft", "known_error": "On metals of V to Ni other than oxides and halides in our tests, it told rightly whether a magnet has a net moment or is an antiferromagnet in 82 of 96, made strong magnets' net moments 14% too large on average, and gave moments to 13 of 22 that have no magnetic order. Its competing phases and elements may have used any of our builds. Put on one zero, their energies agreed within 0.13 meV per atom in nine of ten, but about one magnetic run in fifty ended in another state."}, "notes": ["The moments are spins alone, and a site's is that within a sphere whose radius is about 0.4 of its atom's shortest bond.", "r²SCAN puts the magnetic metals Cr, Fe and Co too low in energy beside many of their compounds, so one that has been made can seem unstable, most of all where that element is among its competing phases.", "Plain r²SCAN's moments in the antiferromagnetic metals that we tested were about right where the measured ones are large, but 1 to 2 μB too high where those are about 2 μB or less. Plain r²SCAN also gives moments, small or large, to many metals that have no magnetic order."], "caution": "Some of these results are doubtful; see the notes after them.", "values": {"magnetic_order": "antiferromagnetic", "kind_of_order_is_decided_in_this_method": true, "net_moment_μB_per_formula_unit": 0.0, "site_moments_μB": {"Cr": [3.02, -3.02]}, "list_of_orders": [{"order": "the ground state's order (spins opposed in all of the Cr–Cr pairs at 2.85 Å and all at 7.69 Å)", "energy_meV_per_magnetic_atom": -98}, {"order": "spins opposed in all of the Cr–Cr pairs at 2.85 Å and none at 7.69 Å", "energy_meV_per_magnetic_atom": -34}, {"order": "spins opposed in none of the Cr–Cr pairs at 2.85 Å and all at 7.69 Å", "energy_meV_per_magnetic_atom": -33}, {"order": "parallel spins", "energy_meV_per_magnetic_atom": 0}]}, "structure": {"cell": {"a": 4.053, "c": 15.437}, "sites": [["Zr", "2a", 0, 0, 0], ["Cr", "4e", 0, 0, 0.2446], ["Al", "2b", 0, 0, 0.5], ["Al", "8g", 0, 0.5, 0.1368]], "relaxed_in": "r²SCAN", "starting_structure": "a calculated one from the Alexandria database"}, "ground_state": {"method": "r²SCAN", "program": "dft", "energy_above_hull_meV_per_atom": 51}, "notes_on_the_results": {"notes": ["By their coarse meshes of k-points, the list's energies can be several meV off.", "The crystal's relaxation began in space group C2/m with 8 atoms in the primitive cell, and ended within 0.03 Å of the higher symmetry of space group I4/mmm.", "Spins are opposed in all of the Cr–Cr pairs at 2.87 Å and in none at 4.05 Å. The spins form alternating (101) layers, 2.0 Å apart.", "This is the lowest state found from nine collinear starts. The list's distances and energies, per Cr, are from rougher runs with fewer k-points, on the structure relaxed from parallel spins. With the two compared states relaxed and with the full k-points, this state lies 138 meV per Cr below parallel spins. The list leaves out further states, from +23 up."]}}